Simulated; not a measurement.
{"step": "CH3CH(CH3)OH* → CH3C(CH3)OH* + H*", "covered_by": "chd*, 3 in the cell, or 1.9 a nm²", "abbreviations": {"chd": "1,3-cyclohexadiene, C6H8"}, "face": "Ru(0001)", "about": "Part of a network of reactions for the thermal atomic layer deposition of Ru on itself. The slab was cut from the crystal at rev-vdW-DF2's lattice (a = 2.711, c = 4.276 Å), and is 6.4 Å thick, with its lowest 50% of atoms held. In rev-vdW-DF2's tests of this slab with Cl, CO and an adatom, a finer k-mesh than the energies' moved an energy of adsorption by up to 0.01 eV (0.5%), a wider cell (where the site was the same) by 0.01 eV (0.6%), and more held layers by 0.07 eV (3.3%), where the percentages are of those energies' mean size.", "method": "Plane-wave PAW DFT in our DFT code. rev-vdW-DF2 made the structures and vibrations, from starts that learned potentials proposed, and r²SCAN+rVV10, optB88-vdW and RPBE are single points on those structures. optB88-vdW is close kin to rev-vdW-DF2, so their agreement shows little. RPBE has no dispersion, so it binds large fragments too weakly, to the slab and to each other. A star marks what is adsorbed. Energies are electronic, with no zero-point energy unless they say so. PET-MAD ran with D3 dispersion. The slab is Ru100, with its lowest 50 atoms held, in a cell of 1.59 nm² by 25 Å, with a dipole correction. Its k-mesh is 2×2 shifted for structures and 3×3 shifted for energies, which are extrapolated from a Gaussian smearing of 0.2 eV. Each energy had a search for lower electronic states. rev-vdW-DF2's also tested for a magnet, and the other methods have spin only where it found one. In a bond or a structure the slab's atoms are marked (s) and the layer's (l), and z is from the slab's highest atom under the layer alone. Atoms count as bonded within 1.22 times the sum of their covalent radii plus 0.1 Å, and hollows of different stacking aren't told apart. Wavenumbers are with the slab held still, so by the reduced mass the stretch of a bond to one of its atoms is too low, by up to about half where that atom is much the lighter. The layer is held still too, so the stretch of a heavy atom's bond to one of its light atoms can be several times too low. The layer's copies are spectators, and whatever the equation names is added to them. Every structure has that same count, which stay whole on the slab but are arranged anew, and its energy is taken against the layer alone, as its own search arranged it, which needn't be the lowest way. What is added can squeeze the spectators into the rest of a small cell, which can cost more than on a wide face at this coverage. Only a metal atom that is added, bare or in a complex, may bond to spectators, and not if one of its ligands is their like. Any other bond to one counts as another species, and so as another step. Whether such a layer would form, or last at a process's temperature, isn't tested here. Each reactant and product is at its lowest found, in a cell of its own with the whole layer.", "the_layer_alone_in_rev-vdW-DF2": {"copies_by_their_bonds": {"C to 1 Ru (×3); C to 2 Ru; H to 1 Ru": 3}}, "search": "The learned potential PET-MAD began 18 scans and 40 guesses with the bonds half made, tried tops in 112 further arrangements of the spectators, and refined the lowest. DFT tried 3 of its lowest paths, and a lower one may exist. Moves between sites, of the spectators too, are taken to be faster than the step.", "known_errors": ["Against 15 barriers of small molecules on Ru, Rh, Ir and NiAl, derived from measurements (three are those of functionals that match molecular beams, one of them RPBE), the mean absolute error was 0.41 eV (46% of the mean size) in rev-vdW-DF2, 0.50 (55%) in r²SCAN+rVV10, 0.35 (39%) in optB88-vdW and 0.16 (18%) in RPBE. On average rev-vdW-DF2 put the 7 from the gas 0.56 eV (77%) too low, the 5 splittings on the surface 0.29 eV (31%) too low and the 3 recombinations 0.28 eV (22%) too high. In rev-vdW-DF2, 29 differences between them of over 0.2 eV (0.87 on average) were 58% off, and 86% had the right sign. So rev-vdW-DF2 missed our pass mark (0.2 eV and 25%, with differences under 50% off and 85% right in sign). RPBE met it. Trends between faces are barely tested. No measured case had a halogen, a precursor or a large ligand, or was on Mo or a silicide.", "That check is of clean faces. Among spectators only two values were checked, water's binding among O on Ru and CO's barrier to burning among O on Rh (with 0.44 of a layer, against the measured 0.5), and the mean absolute error was 0.18 eV (20% of the mean size) in rev-vdW-DF2, 0.33 (37%) in r²SCAN+rVV10, 0.18 (21%) in optB88-vdW and 0.27 (30%) in RPBE. These are too few for a pass.", "A lower arrangement may exist. A fragment that is no step's reactant has seldom had such a start.", "Of 161 random states and tops on covered faces, a search twice as long from another seed found one lower by over 0.1 eV for 29 (18%), by 1.12 eV at most, and only a higher one for 25. It found one for 1 of the 2 that had none.", "In 14 random cases with no spin in the narrower cells, VASP's r²SCAN+rVV10 gave the saddles' heights over their two ends within 0.008 eV of this program's on average (1.0% of their mean size), and 0.04 eV at worst."], "outcome": "The top is a saddle that was converged on DFT's forces, with a negative curvature along its mode. DFT relaxations from its two sides gave the structures before and after it. Those could stop at 0.05 eV/Å, so either may be a shelf and no true minimum.", "top_above_the_reactants_eV": {"covered": {"rev-vdW-DF2": 0.86, "optB88-vdW": 1.0, "RPBE": 1.18}, "clean": {"rev-vdW-DF2": 0.81, "r²SCAN+rVV10": 0.78, "optB88-vdW": 0.92, "RPBE": 1.16}}, "top_above_the_free_molecule_eV": {"covered": {"rev-vdW-DF2": 0.1, "r²SCAN+rVV10": -0.01, "optB88-vdW": 0.06, "RPBE": 1.47, "range": "1.48 eV, 361% of their mean size (0.11 eV without RPBE)", "signs": "too near zero to tell"}, "clean": {"rev-vdW-DF2": -0.1, "r²SCAN+rVV10": -0.32, "optB88-vdW": -0.05, "RPBE": 1.14}}, "rise_of_the_top_from_the_clean_face_eV": {"rev-vdW-DF2": 0.2, "r²SCAN+rVV10": 0.32, "optB88-vdW": 0.11, "RPBE": 0.33, "range": "0.22 eV, 92% of their mean size (0.21 eV without RPBE)", "signs": "agree"}, "rates": {"about": "By transition-state theory, at kT/h over the highest in free energy of the top and the two sides, with no tunnelling, diffusion or count of equivalent paths. Where two fragments meet, a constant is per site, and is to be multiplied by both coverages. The adsorbate's atoms vibrate harmonically on a rigid slab, with imaginary modes and those under 50 cm⁻¹ raised to that, which understates the entropy of what is loosely bound. They leave out the layer's own vibrations and the entropy of its arrangements. The products apart have no energy here, so no rise to them is counted.", "°C": [200, 300, 400], "forward": {"rev-vdW-DF2_zero_point_change_to_the_top_eV": -0.18, "rev-vdW-DF2_prefactor_over_the_top_at_300_°C_per_s": "1.7e+12", "log10_rate_constant_per_s": {"rev-vdW-DF2": [4.9, 6.2, 7.2], "r²SCAN+rVV10": [6.0, 7.1, 7.9], "optB88-vdW": [3.4, 5.0, 6.1], "RPBE": [1.5, 3.4, 4.8], "range": [4.5, 3.7, 3.1], "range_without_RPBE": [2.6, 2.1, 1.8]}}, "from_the_gas": {"about": "Of an ideal gas that is trapped at every collision, and then either leaves or takes this step, on 15 sites a nm². It assumes a free way to where the path begins, which may be a ready hole in the layer, so the real chance may be orders of magnitude lower.", "collisions_per_site_and_s_at_10_Pa": [10000.0, 9500.0, 8700.0], "log10_chance_per_collision_if_the_way_in_is_free": {"rev-vdW-DF2": [-4.1, -4.1, -4.0], "r²SCAN+rVV10": [-3.0, -3.1, -3.2], "optB88-vdW": [-3.7, -3.7, -3.7], "RPBE": [-18.7, -16.1, -14.2], "range": [15.7, 13.0, 11.0], "range_without_RPBE": [1.1, 1.0, 0.8]}}}, "in_rev-vdW-DF2": {"apart": {"CH3CH(CH3)OH*": "O to 1 Ru", "H*": "H to 3 Ru"}, "along_the_path": {"before": {"eV_against_the_top_on_the_structures_mesh": -0.91, "parting_C5–H6_Å": 1.12, "bonded": "no bond to the slab"}, "top": {"eV_against_the_top_on_the_structures_mesh": 0.0, "parting_C5–H6_Å": 1.48, "bonded": "C to 1 Ru; H to 1 Ru; O to 1 Ru"}, "after": {"eV_against_the_top_on_the_structures_mesh": -0.92, "parting_C5–H6_Å": 2.56, "bonded": "C to 1 Ru; H to 3 Ru; O to 1 Ru"}}, "at_the_top": {"bonds_to_the_slab_Å": {"C5–Ru(s)": [2.42], "H6–Ru(s)": [1.66], "O11–Ru(s)": [2.31]}, "own_bonds_Å": {"C1–C5": 1.52, "C5–C7": 1.52, "C5–O11": 1.48}, "bader_charge_e": -0.15, "bader_charges_e": {"C1": 0.02, "C5": 0.3, "C7": 0.03, "O11": -1.01}, "work_function_eV": {"the_layer_alone": 3.68, "with_it": 3.53}, "wavenumbers_cm-1": "847i 65 89 93 125 227 241 256 306 387 428 509 516 564 711 876 912 979 1067 1071 1113 1269 1338 1353 1385 1408 1422 1430 1952 2847 2909 2936 2975 3000 3006 3215", "to_the_nearest_spectators_Å": ["H8–H(l) 2.37", "H12–H(l) 2.42", "O11–H(l) 2.67"], "structure_Å": "C1 0.00 0.00 3.25; H2 0.34 0.50 4.17; H3 -0.74 -0.77 3.51; H4 0.85 -0.51 2.77; C5 -0.61 1.02 2.30; H6 -1.33 0.00 1.51; C7 -1.80 1.75 2.90; H8 -2.12 2.58 2.25; H9 -2.65 1.07 3.03; H10 -1.52 2.17 3.88; O11 0.39 2.08 2.09; H12 1.26 1.63 1.91; Ru(s) -0.87 0.41 -0.02; Ru(s) 0.47 2.72 -0.13; H(l) -4.18 3.75 2.23; H(l) 3.60 1.47 2.50; H(l) 0.49 4.73 2.44"}}, "notes": ["Some of the clean face's values are from a cell of another width.", "In RPBE the reactant lies above the free molecule at this structure, so barriers and rates from that state mean little there."], "doubts": ["The barrier to getting through the layer from the gas has no estimate here, and may be what limits this step."], "run_times": ["a search for a fragment's layers with the learned potential PET-MAD (226 atoms): 4,389 s on 16 vCPUs (AMD EPYC).", "anneals by molecular dynamics, and relaxations with a learned potential, and not DFT (142 atoms): 111 s on one shared H100.", "relaxations with a learned potential, and not DFT (142 atoms): 1 s on one shared H100.", "rev-vdW-DF2 relaxation of a slab in our DFT code, 4 runs (142 atoms): 220 to 379 s each on 16 vCPUs (AMD EPYC).", "rev-vdW-DF2 single point on a slab in our DFT code, with a search for lower electronic states, 3 runs (142 to 154 atoms): 130 to 1,768 s each on 16 vCPUs (AMD EPYC, Intel Xeon).", "a search for a fragment's poses with the learned potential PET-MAD (112 atoms): 652 s on 16 vCPUs (Intel Xeon).", "a search for a step's saddles with the learned potential PET-MAD, 2 runs (112 to 154 atoms): 1,223 to 1,329 s each on 16 vCPUs (Intel Xeon).", "a search for a fragment's poses among spectators with the learned potential PET-MAD (154 atoms): 643 s on 16 vCPUs (Intel Xeon).", "rev-vdW-DF2 search for a saddle and its ends in our DFT code, with the learned potential PET-MAD choosing the steps (154 atoms): 5,846 s on 16 vCPUs (Intel Xeon).", "r²SCAN+rVV10 single point on a slab in our DFT code, with a search for lower electronic states, 2 runs (142 to 154 atoms): 298 to 579 s each on 16 vCPUs (AMD EPYC, Intel Xeon).", "optB88-vdW single point on a slab in our DFT code, with a search for lower electronic states, 2 runs (142 to 154 atoms): 106 to 142 s each on 16 vCPUs (AMD EPYC).", "RPBE single point on a slab in our DFT code, with a search for lower electronic states, 2 runs (142 to 154 atoms): 69 to 137 s each on 16 vCPUs (AMD EPYC).", "rev-vdW-DF2 force constants of an adsorbate by finite differences in our DFT code, 2 runs (154 atoms): 2,837 to 2,961 s each on 16 vCPUs (Intel Xeon)."]}